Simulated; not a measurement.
{"material": "Pd₃B on AlSb(001)", "family": "metallic compounds on III–V and II–VI semiconductors", "design": {"semiconductor": "AlSb", "face": "(001)", "contact": "Pd3B"}, "name": "Pd₃B on AlSb(001)", "semiconductor": "AlSb", "semiconductor_face": "(001)", "contact": "Pd3B", "contact_structure": "relaxed from COD 1511295", "contact_space_group": "Pnma", "spin": "none, so any magnetic order is left out", "terminating_element": null, "segregated_element": null, "method": "Periodic cells of alternating semiconductor and contact, each with two interfaces and its own orientation of the contact, which takes the strain. The learned potential PET-MAD chose each cell's endings and arrangement. Our DFT code then relaxed all but the semiconductor's middle in r²SCAN (PAW, 480 eV). A barrier joins r²SCAN's Fermi level to the bulk's HSE06 band edges through the electrostatic potential in that middle, with spin–orbit coupling in the valence edge. It and the interface energy are means of the cell's two interfaces. The interface energy is against the bulk semiconductor and the strained contact, whose strain energy is the learned potential's, at the chemical potentials given, which are in the middle of any range that is left free, and against the pure element for any added atoms. That with no reservoir has each cell at the potentials that favour it least, of those that the two crystals allow. A relaxation has settled once its forces are under 0.12 eV/Å and the next step promises under 0.03 eV, or once they are under 0.35 eV/Å and two steps have gained under 0.03 eV.", "check_against_measurements": {"summary": "This method failed its comparison with measurements on such contacts. Against 47 published barriers of cleanly laid contacts on III–V crystals, nearly all pure metals and two on an antimony-covered face, it was 0.30 eV off (root mean square), and 0.19 eV too low on average. The difference between two contacts on one crystal was 0.22 eV off, which is worse than the 0.17 eV of predicting none, though the difference between two semiconductors under one metal did beat that. These compounds, the ordered alloys and interface energies are unchecked. So these values are this method's, and aren't known to be a real contact's.", "properties": {}}, "notes": ["every interface is clean and at 0 K; the search lets the outer 3 to 4 Å of each crystal mix, which for a reactive metal can take up most or all of the contact, as that may be only 11 Å thick", "the search is short and can miss the lowest arrangement, and the barriers have no image lowering or band bending", "the k-mesh is shifted to leave out the zone's centre, so states at a band's very edge aren't sampled; a negative barrier means that the Fermi level lies in the band, and its size is rough", "VASP supplied the band edges' small steps from the k-mesh to the true extrema, and the spin–orbit shift"], "caution": "Some of these results are doubtful; see the notes after them.", "electron_barrier_eV": 1.02, "hole_barrier_eV": 0.56, "hse06_band_gap_eV": 1.57, "interface_energy_J_per_m2": -0.27, "interface_energy_with_no_reservoir_J_per_m2": 0.02, "values_are": "means over the cells", "cells_without_a_result": 0, "barrier_standard_error_eV": 0.14, "barrier_standard_error_is": "from the 0.14 eV by which such a contact's cells usually scatter", "chemical_potentials_against_the_elements_eV": {"Al": -0.27, "Sb": -0.27, "Pd": -0.18, "B": -0.55}, "cells": [{"contact_face": "(110)", "contact_strains_percent": [4.0, 0.6], "area_angstrom2": 95.5, "formula": "Al46B25Pd85Sb40", "electron_barrier_eV": 1.02, "hole_barrier_eV": 0.56, "interface_energy_J_per_m2": -0.27, "rough_electron_barriers_at_the_semiconductors_upper_and_lower_faces_from_the_field_in_its_middle_eV": [0.89, 1.14], "depth_of_the_deepest_atom_whose_bonding_differs_from_the_bulks_angstrom": 4.6, "k_mesh": [4, 4, 1], "largest_force_eV_per_angstrom": 0.077, "relaxation_settled": true, "thickest_mixed_layer_angstrom": 3.9, "contact_atoms": 110, "contact_atoms_over_3.6_angstrom_from_the_semiconductors": 52, "structure_from_the_learned_potential": {"lattice_angstrom": [[4.37, 8.74, 0.0], [-8.74, 4.37, 0.0], [3.011, -3.556, 39.354]], "species": ["Pd", "Pd", "Pd", "Pd", "Pd", "Pd", "B", "Pd", "Pd", "B", "Pd", "Pd", "B", "B", "Pd", "Pd", "Al", "B", "Pd", "Pd", "Al", "Al", "Pd", "Pd", "Pd", "Al", "Al", "Pd", "Pd", "Pd", "Al", "Pd", "Sb", "Sb", "Pd", "Sb", "Sb", "Pd", "Sb", "Al", "Al", "Al", "Al", "Al", "Sb", "Sb", "Sb", "Sb", "Sb", "Al", "Al", "Al", "Al", "Al", "Sb", "Sb", "Sb", "Sb", "Sb", "Al", "Al", "Al", "Al", "Al", "Sb", "Sb", "Sb", "Sb", "Sb", "Al", "Al", "Al", "Al", "Al", "Sb", "Sb", "Sb", "Sb", "Sb", "Al", "Al", "Al", "Al", "Al", "Sb", "Sb", "Sb", "Sb", "Sb", "Al", "Al", "Al", "Al", "Al", "Sb", "Sb", "Sb", "Sb", "Sb", "Al", "Al", "Al", "Al", "Pd", "Pd", "Sb", "Sb", "Pd", "Pd", "Sb", "Al", "Sb", "Sb", "Pd", "B", "Al", "Pd", "Pd", "Pd", "Pd", "Al", "Al", "Pd", "Al", "Al", "Pd", "Pd", "B", "Pd", "Pd", "B", "Pd", "B", "Pd", "Pd", "Pd", "Pd", "Pd", "Pd", "Pd", "B", "B", "Pd", "Pd", "Pd", "Pd", "B", "B", "Pd", "Pd", "Pd", "Pd", "Pd", "Pd", "Pd", "Pd", "B", "B", "Pd", "Pd", "Pd", "Pd", "B", "B", "Pd", "Pd", "Pd", "Pd", "Pd", "Pd", "Pd", "Pd", "B", "B", "Pd", "Pd", "Pd", "Pd", "B", "B", "Pd", "Pd", "Pd", "Pd", "Pd", "Pd", "Pd", "Pd", "B", "B", "Pd", "Pd", "Pd", "Pd", "B", "B"], "cartesian_positions_angstrom": [[-3.768, 3.102, -14.894], [-4.974, 11.436, -14.795], [-8.058, 5.234, -14.817], [2.23, 9.541, -14.729], [-0.592, 9.043, -14.652], [-2.16, 11.435, -14.488], [-5.988, 5.556, -14.63], [-3.501, 8.784, -14.512], [0.912, 6.752, -14.245], [-1.725, 3.001, -14.5], [-3.99, 5.989, -14.098], [0.273, 3.523, -13.941], [0.972, 8.729, -13.264], [-3.835, 10.684, -13.286], [-5.955, 9.241, -13.302], [-1.646, 6.969, -12.941], [-5.069, 4.117, -12.877], [0.136, 1.668, -12.886], [-2.294, 4.105, -12.718], [-6.42, 6.303, -12.694], [-2.032, 9.424, -12.614], [2.817, 7.308, -12.462], [0.068, 10.605, -12.32], [-7.878, 3.953, -12.28], [-1.69, 1.032, -12.102], [0.513, 5.302, -12.18], [-4.201, 7.586, -12.114], [0.539, 7.86, -11.348], [-4.223, 10.104, -11.228], [-0.201, 3.114, -11.11], [-2.948, 3.07, -10.591], [-6.34, 8.216, -10.479], [-1.794, 5.69, -10.41], [-1.785, 11.046, -10.299], [-2.232, 8.331, -10.262], [-7.001, 5.589, -10.133], [2.259, 6.337, -9.771], [-4.391, 6.322, -9.76], [2.118, 9.418, -9.538], [-4.288, 8.704, -8.844], [0.317, 4.337, -8.849], [-4.346, 4.152, -8.57], [-0.386, 8.639, -8.59], [0.056, 0.117, -8.246], [-4.409, 2.071, -6.894], [-4.366, 6.535, -6.976], [-4.334, 10.841, -6.999], [0.008, 2.388, -6.897], [0.006, 6.476, -7.006], [2.185, 6.555, -5.408], [-2.185, 2.185, -5.408], [-2.185, 6.555, -5.408], [-2.185, 10.925, -5.408], [-6.555, 6.555, -5.408], [2.185, 8.74, -3.863], [-2.185, 4.37, -3.863], [-2.185, 8.74, -3.863], [-6.555, 4.37, -3.863], [2.185, 4.37, -3.863], [-4.37, 8.74, -2.318], [0.0, 0.0, -2.318], [0.0, 4.37, -2.318], [0.0, 8.74, -2.318], [-4.37, 4.37, -2.318], [-4.37, 10.925, -0.772], [0.0, 2.185, -0.772], [0.0, 6.555, -0.772], [-4.37, 2.185, -0.772], [-4.37, 6.555, -0.772], [-2.185, 6.555, 0.772], [-2.185, 10.925, 0.772], [-6.555, 6.555, 0.772], [2.185, 6.555, 0.772], [-2.185, 2.185, 0.772], [-2.185, 8.74, 2.318], [-6.555, 4.37, 2.318], [2.185, 4.37, 2.318], [2.185, 8.74, 2.318], [-2.185, 4.37, 2.318], [0.0, 4.37, 3.863], [0.0, 8.74, 3.863], [-4.37, 4.37, 3.863], [-4.37, 8.74, 3.863], [-4.37, 13.11, 3.863], [0.0, 6.555, 5.408], [-4.37, 2.185, 5.408], [-4.37, 6.555, 5.408], [-4.37, 10.925, 5.408], [0.0, 2.185, 5.408], [-6.557, 6.561, 6.926], [2.188, 6.582, 6.914], [-2.195, 2.148, 6.995], [-2.199, 6.501, 6.941], [-2.172, 10.931, 6.961], [-1.968, 8.678, 8.43], [-6.439, 4.425, 8.478], [2.105, 8.673, 8.524], [2.043, 4.406, 8.482], [-2.082, 4.36, 8.572], [-4.345, 8.927, 9.611], [0.028, 0.207, 9.831], [-4.294, 4.31, 10.111], [0.055, 5.366, 10.108], [0.108, 8.003, 10.152], [-2.451, 8.761, 11.218], [-4.097, 11.085, 11.273], [-0.458, 10.598, 11.333], [-1.968, 4.263, 11.399], [2.29, 4.768, 11.46], [-4.68, 6.941, 11.603], [1.903, 7.376, 11.676], [-0.677, 1.896, 11.823], [-1.028, 6.661, 12.317], [-4.634, 4.325, 12.634], [-5.579, 8.474, 13.326], [0.972, 3.528, 13.412], [-2.465, 11.355, 13.406], [2.418, 8.923, 13.528], [-0.486, 9.058, 13.486], [1.19, 6.132, 13.758], [-3.224, 2.434, 13.742], [-3.228, 5.927, 13.943], [-3.47, 8.446, 13.777], [-8.138, 4.952, 13.947], [-4.961, 10.901, 14.011], [-5.763, 6.346, 14.215], [-1.296, 4.175, 14.28], [-5.284, 3.55, 14.506], [-1.377, 6.922, 15.106], [-5.931, 8.903, 15.309], [-1.893, 8.946, 15.344], [0.686, 2.424, 15.702], [2.004, 6.513, 15.765], [-3.746, 4.407, 15.702], [-0.62, 10.603, 15.756], [-6.615, 4.258, 15.859], [-2.063, 1.944, 15.87], [3.727, 8.233, 15.895], [0.91, 8.238, 15.924], [-3.463, 10.236, 16.006], [-1.63, 3.974, 16.381], [-6.073, 6.36, 16.418], [0.373, 5.187, 16.479], [-3.992, 7.25, 16.403], [2.862, 6.269, 17.592], [-1.477, 8.538, 17.39], [-3.94, 11.794, 17.599], [0.438, 9.618, 17.578], [-6.403, 7.825, 17.931], [-2.07, 5.623, 17.751], [-0.676, 3.173, 18.081], [-5.096, 5.327, 18.04], [-7.932, 5.171, 18.082], [-3.502, 2.934, 18.062], [2.402, 9.118, 18.267], [-1.958, 11.343, 18.228], [0.751, 4.77, 18.558], [-3.657, 6.896, 18.517], [0.425, 6.965, 18.675], [-3.878, 9.105, 18.648], [-4.47, 11.837, 19.656], [-0.152, 9.651, 19.612], [-0.437, 0.929, 19.806], [-4.794, 3.16, 19.744], [2.244, 5.276, 20.138], [-2.102, 7.472, 20.015], [-0.564, 4.929, 20.27], [-4.916, 7.134, 20.268], [1.003, 2.566, 20.274], [-3.376, 4.785, 20.209], [-1.974, 2.263, 20.429], [-6.338, 4.479, 20.417], [-0.129, 7.02, 20.726], [-4.482, 9.243, 20.686], [1.828, 8.08, 20.848], [-2.546, 10.276, 20.878], [-0.024, 0.535, 21.835], [-4.376, 2.717, 21.752], [-6.844, 6.003, 21.965], [-2.347, 3.91, 21.839], [-4.998, 10.777, 22.26], [-0.578, 8.602, 22.234], [0.786, 6.124, 22.488], [-3.654, 8.321, 22.484], [-6.428, 8.095, 22.524], [-2.005, 5.992, 22.429], [-0.443, 3.339, 22.635], [-4.836, 5.582, 22.655], [2.148, 7.674, 22.95], [-2.167, 9.866, 22.92], [-2.488, 1.108, 22.992], [-6.722, 3.396, 22.966], [-7.308, 6.002, 24.068], [-3.015, 3.901, 23.879], [1.033, 3.783, 24.241], [-3.392, 6.333, 23.991]]}, "structure_relaxed_in_r2scan": {"lattice_angstrom": [[4.37, 8.74, 0.0], [-8.74, 4.37, 0.0], [3.003, -3.548, 39.345]], "species": ["Pd", "Pd", "Pd", "Pd", "Pd", "Pd", "B", "Pd", "Pd", "B", "Pd", "Pd", "B", "B", "Pd", "Pd", "Al", "B", "Pd", "Pd", "Al", "Al", "Pd", "Pd", "Pd", "Al", "Al", "Pd", "Pd", "Pd", "Al", "Pd", "Sb", "Sb", "Pd", "Sb", "Sb", "Pd", "Sb", "Al", "Al", "Al", "Al", "Al", "Sb", "Sb", "Sb", "Sb", "Sb", "Al", "Al", "Al", "Al", "Al", "Sb", "Sb", "Sb", "Sb", "Sb", "Al", "Al", "Al", "Al", "Al", "Sb", "Sb", "Sb", "Sb", "Sb", "Al", "Al", "Al", "Al", "Al", "Sb", "Sb", "Sb", "Sb", "Sb", "Al", "Al", "Al", "Al", "Al", "Sb", "Sb", "Sb", "Sb", "Sb", "Al", "Al", "Al", "Al", "Al", "Sb", "Sb", "Sb", "Sb", "Sb", "Al", "Al", "Al", "Al", "Pd", "Pd", "Sb", "Sb", "Pd", "Pd", "Sb", "Al", "Sb", "Sb", "Pd", "B", "Al", "Pd", "Pd", "Pd", "Pd", "Al", "Al", "Pd", "Al", "Al", "Pd", "Pd", "B", "Pd", "Pd", "B", "Pd", "B", "Pd", "Pd", "Pd", "Pd", "Pd", "Pd", "Pd", "B", "B", "Pd", "Pd", "Pd", "Pd", "B", "B", "Pd", "Pd", "Pd", "Pd", "Pd", "Pd", "Pd", "Pd", "B", "B", "Pd", "Pd", "Pd", "Pd", "B", "B", "Pd", "Pd", "Pd", "Pd", "Pd", "Pd", "Pd", "Pd", "B", "B", "Pd", "Pd", "Pd", "Pd", "B", "B", "Pd", "Pd", "Pd", "Pd", "Pd", "Pd", "Pd", "Pd", "B", "B", "Pd", "Pd", "Pd", "Pd", "B", "B"], "cartesian_positions_angstrom": [[-3.754, 3.121, -14.909], [-4.976, 11.416, -14.777], [-8.054, 5.253, -14.805], [2.228, 9.532, -14.751], [-0.582, 9.055, -14.669], [-2.151, 11.444, -14.486], [-5.984, 5.525, -14.616], [-3.518, 8.773, -14.51], [0.93, 6.729, -14.335], [-1.711, 3.011, -14.504], [-3.985, 5.987, -14.125], [0.281, 3.53, -13.968], [0.977, 8.713, -13.281], [-3.783, 10.717, -13.282], [-5.986, 9.205, -13.281], [-1.614, 6.931, -12.987], [-5.058, 4.126, -12.891], [0.163, 1.693, -12.844], [-2.276, 4.105, -12.732], [-6.397, 6.304, -12.678], [-2.024, 9.37, -12.632], [2.805, 7.28, -12.473], [0.042, 10.614, -12.339], [-7.87, 3.932, -12.265], [-1.69, 1.015, -12.116], [0.459, 5.341, -12.25], [-4.176, 7.533, -12.125], [0.538, 7.881, -11.348], [-4.208, 10.023, -11.276], [-0.176, 3.126, -11.14], [-3.005, 3.109, -10.621], [-6.312, 8.165, -10.394], [-1.744, 5.631, -10.379], [-1.789, 11.01, -10.298], [-2.222, 8.267, -10.26], [-6.959, 5.495, -10.135], [2.306, 6.306, -9.797], [-4.331, 6.272, -9.794], [2.077, 9.477, -9.547], [-4.252, 8.655, -8.809], [0.341, 4.352, -8.826], [-4.394, 4.159, -8.524], [-0.402, 8.669, -8.568], [0.018, 0.131, -8.29], [-4.413, 2.077, -6.879], [-4.375, 6.534, -6.959], [-4.33, 10.849, -7.03], [-0.0, 2.389, -6.907], [0.015, 6.488, -7.002], [2.185, 6.555, -5.408], [-2.185, 2.185, -5.408], [-2.185, 6.555, -5.408], [-2.185, 10.925, -5.408], [-6.555, 6.555, -5.408], [2.185, 8.74, -3.863], [-2.185, 4.37, -3.863], [-2.185, 8.74, -3.863], [-6.555, 4.37, -3.863], [2.185, 4.37, -3.863], [-4.37, 8.74, -2.318], [0.0, 0.0, -2.318], [0.0, 4.37, -2.318], [0.0, 8.74, -2.318], [-4.37, 4.37, -2.318], [-4.37, 10.925, -0.772], [0.0, 2.185, -0.772], [0.0, 6.555, -0.772], [-4.37, 2.185, -0.772], [-4.37, 6.555, -0.772], [-2.185, 6.555, 0.772], [-2.185, 10.925, 0.772], [-6.555, 6.555, 0.772], [2.185, 6.555, 0.772], [-2.185, 2.185, 0.772], [-2.185, 8.74, 2.318], [-6.555, 4.37, 2.318], [2.185, 4.37, 2.318], [2.185, 8.74, 2.318], [-2.185, 4.37, 2.318], [0.0, 4.37, 3.863], [0.0, 8.74, 3.863], [-4.37, 4.37, 3.863], [-4.37, 8.74, 3.863], [-4.37, 13.11, 3.863], [0.0, 6.555, 5.408], [-4.37, 2.185, 5.408], [-4.37, 6.555, 5.408], [-4.37, 10.925, 5.408], [0.0, 2.185, 5.408], [-6.551, 6.568, 6.929], [2.186, 6.603, 6.928], [-2.194, 2.159, 7.005], [-2.198, 6.528, 6.947], [-2.172, 10.94, 6.974], [-1.977, 8.69, 8.428], [-6.426, 4.442, 8.488], [2.118, 8.696, 8.538], [2.063, 4.414, 8.487], [-2.06, 4.383, 8.569], [-4.328, 8.925, 9.648], [0.042, 0.206, 9.842], [-4.283, 4.301, 10.124], [0.048, 5.369, 10.12], [0.132, 7.959, 10.138], [-2.409, 8.655, 11.204], [-4.106, 11.087, 11.286], [-0.52, 10.662, 11.37], [-1.993, 4.196, 11.382], [2.254, 4.728, 11.426], [-4.684, 6.927, 11.614], [1.888, 7.316, 11.687], [-0.648, 1.881, 11.842], [-1.028, 6.6, 12.361], [-4.578, 4.359, 12.66], [-5.588, 8.449, 13.306], [0.95, 3.527, 13.421], [-2.482, 11.418, 13.428], [2.387, 8.888, 13.529], [-0.492, 9.044, 13.454], [1.194, 6.117, 13.769], [-3.202, 2.414, 13.719], [-3.293, 5.998, 14.028], [-3.463, 8.478, 13.745], [-8.186, 4.98, 13.988], [-4.944, 10.907, 14.012], [-5.815, 6.339, 14.212], [-1.327, 4.191, 14.236], [-5.247, 3.543, 14.511], [-1.389, 6.939, 15.107], [-5.911, 8.909, 15.294], [-1.93, 8.945, 15.341], [0.672, 2.458, 15.723], [2.049, 6.545, 15.734], [-3.717, 4.378, 15.726], [-0.627, 10.581, 15.731], [-6.626, 4.236, 15.856], [-2.06, 1.956, 15.866], [3.706, 8.21, 15.906], [0.895, 8.231, 15.932], [-3.477, 10.224, 16.03], [-1.574, 3.973, 16.354], [-6.098, 6.33, 16.437], [0.378, 5.185, 16.473], [-4.005, 7.251, 16.403], [2.855, 6.258, 17.586], [-1.486, 8.539, 17.391], [-3.935, 11.791, 17.59], [0.423, 9.6, 17.566], [-6.41, 7.822, 17.938], [-2.069, 5.615, 17.771], [-0.685, 3.171, 18.08], [-5.091, 5.314, 18.025], [-7.925, 5.172, 18.089], [-3.514, 2.911, 18.074], [2.4, 9.098, 18.259], [-1.943, 11.322, 18.217], [0.758, 4.763, 18.558], [-3.638, 6.886, 18.519], [0.419, 6.961, 18.663], [-3.897, 9.086, 18.65], [-4.468, 11.83, 19.645], [-0.131, 9.626, 19.615], [-0.449, 0.936, 19.783], [-4.813, 3.147, 19.735], [2.24, 5.286, 20.147], [-2.104, 7.471, 20.038], [-0.584, 4.948, 20.24], [-4.934, 7.122, 20.247], [0.99, 2.592, 20.28], [-3.394, 4.786, 20.222], [-1.983, 2.27, 20.406], [-6.354, 4.482, 20.386], [-0.114, 7.049, 20.716], [-4.49, 9.255, 20.691], [1.835, 8.079, 20.854], [-2.525, 10.285, 20.838], [-0.036, 0.556, 21.813], [-4.399, 2.719, 21.739], [-6.822, 6.014, 21.93], [-2.344, 3.895, 21.827], [-4.964, 10.778, 22.254], [-0.591, 8.602, 22.257], [0.79, 6.125, 22.457], [-3.598, 8.315, 22.419], [-6.392, 8.1, 22.513], [-1.995, 5.974, 22.443], [-0.435, 3.357, 22.603], [-4.829, 5.571, 22.618], [2.165, 7.65, 22.963], [-2.161, 9.921, 22.889], [-2.516, 1.096, 22.979], [-6.745, 3.402, 22.942], [-7.31, 6.014, 24.03], [-3.027, 3.877, 23.86], [1.035, 3.812, 24.21], [-3.39, 6.29, 23.982]]}}], "notes_on_the_results": {"notes": ["in its cell the two crystals have mixed, so the interface isn't abrupt: the barrier there is that of the mixed layer found, and not of the contact's own crystal and face, and the interface energy includes the heat of that reaction, as far as this thin cell and short search let it go", "the search could add or remove atoms at the chemical potentials given, as if from a reservoir, and the interface energy includes what that gained; had the two crystals been their only source, with pure elements left over, the same cells would give 0.02 J/m², or less if those elements reacted in turn"]}, "run_times": ["structure search with the learned potential PET-MAD (196 atoms): 683 s on 16 vCPUs (Intel Xeon).", "r²SCAN relaxation in our DFT code (196 atoms): 333 s on 16 vCPUs (Intel Xeon).", "r²SCAN single point in our DFT code (196 atoms): 665 s on 60 vCPUs (AMD EPYC)."]}